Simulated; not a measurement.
{"formula": "Ti4WRu5", "space_group": "P4/mmm", "property": "electric field gradients and quadrupole couplings", "method": {"name": "r²SCAN", "program": "dft", "known_error": "In our tests on 74 crystals, 83 quadrupole couplings of various elements lay typically 10% from the measured ones, and within 25% four times in five, though small ones can be far off."}, "notes": ["The gradients are for atoms at rest. Vzz is the tensor's principal value of largest size. A coupling is the size of eQVzz/h, for the isotope's tabulated quadrupole moment Q (Stone, IAEA, INDC(NDS)-0833, 2021). A site's number counts its element's sites in the structure's order.", "Spin–orbit coupling is left out, which can move the gradients at and beside W. In our tests it moved some heavy elements' by next to nothing, and Bi's in Bi₂Se₃ by over half.", "We haven't compared a gradient at W with measurement, so the known error doesn't cover it."], "caution": "Some of these results are doubtful; see the notes after them.", "structure": {"cell": {"a": 3.043, "c": 15.599}, "sites": [["Ti", "2g", 0, 0, 0.205], ["Ti", "2g", 0, 0, 0.4019], ["W", "1a", 0, 0, 0], ["Ru", "1d", 0.5, 0.5, 0.5], ["Ru", "2h", 0.5, 0.5, 0.1077], ["Ru", "2h", 0.5, 0.5, 0.3023]], "relaxed_in": "r²SCAN", "starting_structure": "a calculated one from the Alexandria database"}, "values": {"sites": {"Ti1": {"Vzz_1e21_V_per_m2": 0.0}, "Ti2": {"Vzz_1e21_V_per_m2": -0.02}, "W": {"Vzz_1e21_V_per_m2": 3.21, "asymmetry": 0.0}, "Ru1": {"Vzz_1e21_V_per_m2": 2.02, "asymmetry": 0.0, "isotope": "101Ru", "quadrupole_coupling_size_MHz": 22.5, "highest_NQR_line_MHz": 6.74}, "Ru2": {"Vzz_1e21_V_per_m2": 0.79, "asymmetry": 0.0, "isotope": "101Ru", "quadrupole_coupling_size_MHz": 8.81, "highest_NQR_line_MHz": 2.64}, "Ru3": {"Vzz_1e21_V_per_m2": 2.34, "asymmetry": 0.0, "isotope": "101Ru", "quadrupole_coupling_size_MHz": 26.0, "highest_NQR_line_MHz": 7.81}}}, "ground_state": {"method": "r²SCAN", "program": "dft", "energy_above_hull_meV_per_atom": 63, "magnetic_order": "none"}, "notes_on_the_results": {"notes": ["At Ti2, a coarser mesh of k-points changes the gradient by 149%.", "At Ti1, Vzz is under 0.005 in size, and is counted as zero.", "At W, Ru1, Ru2 and Ru3, a coarser mesh of k-points may change the gradient by up to a quarter, or by 0.04 × 10²¹ V/m² where it is small.", "At Ti2 the asymmetry comes out as 0.00, with Vzz along c, and 49Ti's coupling and highest NQR line as 0.143 and 0.031 MHz. Only Vzz is given as a value, and it shows only that the gradient is near zero, since in a metal so small a one may be mostly the k-mesh's noise."]}, "run_times": {"this_property": ["r²SCAN single point with electric field gradients (10 atoms, 2,888 k-points): 14 s on 16 vCPUs (AMD EPYC).", "r²SCAN single point with electric field gradients (10 atoms, 1,350 k-points): 56 s on 4 vCPUs (Intel Xeon).", "Together these used 7.5 vCPU-minutes."]}}